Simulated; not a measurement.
{"formula": "C12H22Co5O14", "space_group": "P-1", "property": "band gap and magnetic moments under pressure", "method": {"name": "r²SCAN+rVV10, from cells of slightly less and more volume with the shape and atoms relaxed, at 0 K", "program": "dft", "known_error": "In our tests of r²SCAN on nine mostly stiff crystals without moments, the gap's dE/d ln V was on average 1.0 eV from the measured one and its dE/dP 7 meV per GPa, though a soft crystal's error per GPa can be many times that, and those tests say nothing of a magnet's slopes."}, "notes": ["The remaining notes are on the crystal's structure and ground state.", "Without a U, the gap in r²SCAN+rVV10 of a compound with moments on an open d shell can be several times too narrow.", "r²SCAN+rVV10 can choose the wrong magnetic order, or give one to a crystal that really has none."], "caution": "The crystal's structure or ground state is in some doubt; see the notes after the results.", "structure": {"cell": {"a": 6.285, "b": 6.94, "c": 11.312, "alpha": 80.33, "beta": 84.35, "gamma": 74}, "sites": [["Co", "1a", 0, 0, 0], ["Co", "2i", 0.2996, 0.5885, 0.087], ["Co", "2i", 0.3399, 0.2103, 0.9487], ["H", "2i", 0.0601, 0.5142, 0.718], ["H", "2i", 0.0584, 0.7291, 0.4483], ["H", "2i", 0.0462, 0.2259, 0.8146], ["H", "2i", 0.0926, 0.9392, 0.6052], ["H", "2i", 0.1565, 0.3103, 0.3551], ["H", "2i", 0.2845, 0.5388, 0.5056], ["H", "2i", 0.31, 0.7419, 0.6642], ["H", "2i", 0.2977, 0.5877, 0.8504], ["H", "2i", 0.2981, 0.9753, 0.409], ["H", "2i", 0.3729, 0.8638, 0.9017], ["H", "2i", 0.4746, 0.2187, 0.5417], ["C", "2i", 0.0102, 0.3223, 0.3062], ["C", "2i", 0.088, 0.2362, 0.1904], ["C", "2i", 0.1568, 0.7741, 0.617], ["C", "2i", 0.2111, 0.7028, 0.4948], ["C", "2i", 0.367, 0.8106, 0.4169], ["C", "2i", 0.4159, 0.7609, 0.2899], ["O", "2i", 0.0043, 0.8869, 0.8376], ["O", "2i", 0.027, 0.2587, 0.8956], ["O", "2i", 0.2425, 0.2954, 0.1248], ["O", "2i", 0.3108, 0.6501, 0.2567], ["O", "2i", 0.344, 0.8913, 0.9839], ["O", "2i", 0.3594, 0.5006, 0.9212], ["O", "2i", 0.4417, 0.164, 0.774]], "relaxed_in": "r²SCAN+rVV10", "starting_structure": "a measured one from the Crystallography Open Database"}, "values": {"gap_slope_with_pressure_meV_per_GPa": null, "gap_slope_with_log_volume_eV": null, "least_direct_gap_slope_with_log_volume_eV": null, "log_moment_slope_with_log_volume": null, "hydrostatic_bulk_modulus_GPa": null}, "ground_state": {"method": "r²SCAN+rVV10", "program": "dft", "energy_above_hull_meV_per_atom": 88, "band_gap_eV": 1.59, "magnetic_order": "ferrimagnetic", "kind_of_order_is_decided_in_this_method": false}, "notes_on_the_results": {"notes": ["Under pressure the structure rearranges, with atoms moving by up to 0.13 Å, so the numbers that follow may be far off, and don't count as results. With 2% less and more volume (steps of 0.02 in ln V), and the shape and atoms relaxed, in the same magnetic order, the pressure changes by +0.31 and −0.22 GPa, which is a bulk modulus of 13.2 GPa. Each 1% of volume changes a by 0.32%, b by −0.24% and c by 0.97%, and the angles too. The r²SCAN+rVV10 gap changes by +14 meV when squeezed and by −14 meV when stretched, so dE/d ln V is −0.70 eV and dE/dP is 52.9 meV per GPa. The least direct gap changes by +14 meV when squeezed and by −2 meV when stretched. Those make no single slope. The squeezed side alone gives a dE/d ln V of −0.71 eV and the stretched side −0.11, and neither counts as a result. The integral of the spin density's size, which is 0.27 μB per atom, changes by −0.07% when squeezed and by +0.07% when stretched, so d ln m/d ln V is 0.03. The net moment doesn't change.", "The remaining notes are on the crystal's structure and ground state.", "The magnetic order is undecided, since the lowest states are too close to rank with confidence."]}, "run_times": {"this_property": ["r²SCAN+rVV10 relaxation in a fixed cell, 11 runs (53 atoms, 90 k-points, spin-polarised): from 2.5 min (4 steps) to 5.6 min (8 steps) on 16 vCPUs (AMD EPYC), summing to 46 min.", "r²SCAN+rVV10 single point with band energies, 3 runs (53 atoms, 90 k-points, spin-polarised): from 74 s (bands at 52 k-points) to 98 s (bands at 59 k-points) on 16 vCPUs (AMD EPYC), summing to 4.2 min.", "Together these used 13 vCPU-hours."]}}